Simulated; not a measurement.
{"formula": "SrMgAl2Sn", "space_group": "Imm2", "property": "Bader charges", "method": {"name": "r²SCAN, with Bader's analysis of the density", "program": "our DFT code", "known_error": "In our tests on over 100 crystals, our DFT code's and VASP's mean charges of an element differed by 0.01 e in the median, and by about 0.3 e at most, in perchlorates, where our DFT code's match a calculation with all the electrons."}, "notes": ["Sites are numbered by element in the order of the structure's list, and are given only where an element's atoms differ by 0.05 e or more.", "A Bader charge is not an oxidation state: in a salt it's usually smaller, and in an alloy it also counts how the atoms share the space.", "Our own script averages the atoms' charges, and gives any maximum of the density on a bond between two like atoms of a non-metal or metalloid to those atoms.", "Electrons between the atoms, as in an electride, count as an atom's unless the density has a maximum there.", "The values leave out spin–orbit coupling."], "values": {"mean_charges_e": {"Sr": 1.37, "Mg": 1.45, "Al": -0.37, "Sn": -2.09}, "charges_of_unlike_sites_e": {"Al1": -0.81, "Al2": 0.08}, "mean_basin_volumes_Å3": {"Sr": 21.0, "Mg": 7.7, "Al": 26.4, "Sn": 44.0}}, "structure": {"cell": {"a": 4.602, "b": 4.637, "c": 11.762}, "sites": [["Sr", "2a", 0, 0, 0], ["Mg", "2b", 0, 0.5, 0.254], ["Al", "2a", 0, 0, 0.3808], ["Al", "2b", 0, 0.5, 0.7588], ["Sn", "2a", 0, 0, 0.611]], "relaxed_in": "r²SCAN", "starting_structure": "a calculated one from the Alexandria database"}, "ground_state": {"method": "r²SCAN", "program": "our DFT code", "energy_above_hull_meV_per_atom": 84, "magnetic_order": "none"}, "run_times": {"this_property": ["Our DFT code, r²SCAN single point with Bader charges (5 atoms, 864 k-points): 41 s on 4 vCPUs (Intel Xeon)."]}}